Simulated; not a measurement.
{"formula": "Na3TcBr7", "space_group": "Cm", "property": "relaxed structure and formation energy", "method": {"name": "r²SCAN+rVV10", "program": "dft"}, "notes": ["The hull is built from a list of measured and predicted phases of these elements, in the same method. Most of those were relaxed by a learned potential and then loosely by DFT, which in a few left the potential's cell as it was.", "In our tests the cohesive energies of 22 transition metals missed by 0.4 eV per atom on average, and a compound carries its elements' errors in proportion.", "The density takes Tc's mass number as 98.", "A label such as Na1 counts that element's sites, in the structure's order.", "The formation energy is relative to bcc Na, hcp Tc and solid Br₂.", "Our list of phases has no other structure of this formula, so none was compared.", "Technetium has no stable isotope, so this crystal is radioactive.", "Its gap is called direct or indirect in the zone of the magnetic cell, which is twice as large as the crystal's primitive cell and folds its bands.", "Without a U, the gap in r²SCAN+rVV10 of a compound with moments on an open d shell can be several times too narrow.", "r²SCAN+rVV10 can choose the wrong magnetic order, or give one to a crystal that really has none."], "caution": "Some of these results are doubtful; see the notes after them.", "structure": {"cell": {"a": 9.666, "b": 9.953, "c": 6.726, "beta": 104.96}, "sites": [["Na", "2a", 0, 0, 0], ["Na", "4b", 0.0267, 0.2752, 0.4727], ["Tc", "2a", 0.5225, 0, 0.9694], ["Br", "2a", 0.3664, 0, 0.218], ["Br", "2a", 0.6818, 0, 0.7194], ["Br", "2a", 1.0251, 0, 0.4378], ["Br", "4b", 0.1793, 0.318, 0.1677], ["Br", "4b", 0.3659, 0.182, 0.7668]], "relaxed_in": "r²SCAN+rVV10", "before_relaxation": {"source": "a calculated one from the Alexandria database", "space_group": "Cm", "cell": {"a": 13.324, "b": 8.703, "c": 7.359, "beta": 111.55}, "sites": [["Na", "2a", 0, 0, 0], ["Na", "4b", 0.0527, 0.2803, 0.4832], ["Tc", "2a", 0.5506, 0, 0.9843], ["Br", "2a", 0.426, 0, 0.1754], ["Br", "2a", 0.6749, 0, 0.7852], ["Br", "2a", 0.9628, 0, 0.3484], ["Br", "4b", 0.1658, 0.2913, 0.1978], ["Br", "4b", 0.4322, 0.2064, 0.7576]]}}, "values": {"formation_energy_eV_per_atom": -1.182, "energy_above_hull_meV_per_atom": 57, "cohesive_energy_eV_per_atom": 3.04, "band_gap_eV": 1.52, "gap_is_direct": true, "least_direct_gap_eV": 1.52, "density_g_per_cm3": 3.86, "volume_Å3_per_atom": 28.41, "magnetic_order": "antiferromagnetic", "kind_of_order_is_decided_in_this_method": true, "net_moment_μB_per_formula_unit": 0.0, "dimensions_of_bonding": 3, "is_polar": true, "nearest_neighbours_Å": {"Tc–Br": 2.51, "Na–Br": 2.75}, "neighbours": {"Na1": "7 Br at 2.89 to 3.65 Å [1 more Br at 3.85 Å]", "Na2": "7 Br (5 at 2.75 to 3.00 and 2 at 3.49 to 3.58 Å)", "Tc": "6 Br (2 at 2.51, 3 at 2.52 and 1 at 2.56 Å) [TcBr₆ octahedron]", "Br1": "1 Tc at 2.52 Å and 3 Na (2 at 3.00 and 1 at 3.47 Å)", "Br2": "1 Tc at 2.56 Å and 3 Na (2 at 2.95 and 1 at 3.17 Å)", "Br3": "3 Na (2 at 2.75 and 1 at 2.89 Å)", "Br4 and Br5": "1 Tc at 2.51 to 2.52 Å and 3 Na (1 at 2.84 to 2.85 and 2 at 3.49 to 3.65 Å)"}, "lowest_mixture_of_other_formulas": [{"formula": "NaBr", "space_group": "Fm-3m", "share_of_atoms": 0.545, "formation_energy_eV_per_atom": -1.8, "structure_is_from": "the Materials Project"}, {"formula": "TcBr4", "space_group": "Pbca", "share_of_atoms": 0.455, "formation_energy_eV_per_atom": -0.566, "structure_is_from": "the Materials Project"}], "energy_above_that_mixture_meV_per_atom": 57}, "notes_on_the_results": {"notes": ["DFT reaches this structure both by itself and after a learned potential has taken the relaxation's first steps. No distortion of lower symmetry was looked for, except any that an order of spins or orbitals brings, so the crystal may be unstable against one.", "The crystal's relaxation moved far from the starting structure.", "Through its 7 Br, each Na shares edges with 6 Na and 2 Tc, and corners with 2 Na and 2 Tc. Through its 6 Br, Tc shares edges with 6 Na, and corners with 6 Na.", "The crystal's strongest bonds, judged by their lengths, formed layers before its relaxation, and now form a three-dimensional network. A bond that joins them, Na–Br, has shortened from 4.03 to 3.17 Å."], "on_the_method": {"known_error": "On compounds with a large volume per atom in our tests, it missed measured formation enthalpies by 0.06 eV per atom and volumes by 1.7% on average. Its competing phases and elements may have used any of our builds. Put on one zero, their energies agreed within 0.13 meV per atom in nine of ten, but about one magnetic run in fifty ended in another state."}}, "run_times": {"relaxation_and_ground_state": ["The learned potential PET-MAD, first guess at the structure, which DFT may not use (11 atoms): 14 s on 4 vCPUs (AMD EPYC).", "r²SCAN+rVV10 single point, 7 runs (11 atoms): from 12 s (24 k-points, spin-polarised, light settings) to 28 s (32 k-points, spin-polarised) on 4 vCPUs (Intel Xeon), summing to 2.5 min.", "r²SCAN+rVV10 single point, 14 runs (spin-polarised): from 4 s (22 atoms, 12 k-points, light settings) to 48 s (22 atoms, 72 k-points) on 16 vCPUs, summing to 3.6 min.", "r²SCAN+rVV10 relaxation, 5 runs (11 atoms, spin-polarised): from 7 s (24 k-points, 2 steps) to 26 s (32 k-points, 9 steps) on 16 vCPUs, summing to 89 s.", "r²SCAN+rVV10 single point with band energies, 2 runs (22 atoms, 72 k-points, spin-polarised): 33 s (bands at 5 k-points) and 64 s (bands at 51 k-points) on 16 vCPUs (Intel Xeon).", "Together these used 2.0 vCPU-hours."]}}